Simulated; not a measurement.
{"formula": "Ca2YSbO6", "space_group": "R-3", "property": "relaxed structure and formation energy", "method": {"name": "r²SCAN", "program": "dft", "known_error": "On oxides and halides in our tests, it missed measured formation enthalpies by 0.07 eV per atom and volumes by 1% on average. Its competing phases and elements may have used any of our builds. Put on one zero, their energies agreed within 0.13 meV per atom in nine of ten, but about one magnetic run in fifty ended in another state."}, "notes": ["A learned potential took the relaxation's first steps, and DFT finished it. No distortion of lower symmetry was looked for, except any that an order of spins or orbitals brings, so the crystal may be unstable against one.", "The values with spin–orbit coupling rest on a further run, with no atom moved. All the others leave it out.", "The hull is built from a list of measured and predicted phases of these elements, in the same method. Most of those were relaxed by a learned potential and then loosely by DFT, which in a few left the potential's cell as it was.", "In our tests the cohesive energies of 22 transition metals missed by 0.4 eV per atom on average, and a compound carries its elements' errors in proportion.", "Through its 9 O, Ca shares faces with 1 Y and 1 Sb, edges with 6 Ca, 3 Y and 3 Sb, and corners with 6 Ca. Through its 6 O, Y shares faces with 2 Ca, edges with 6 Ca, and corners with 6 Sb. Through its 6 O, Sb shares faces with 2 Ca, edges with 6 Ca, and corners with 6 Y.", "The formation energy is relative to fcc Ca, hcp Y (ferromagnetic in r²SCAN, unlike the real metal; the moments lower that metal by about 40 meV per Y atom), rhombohedral Sb and O₂ molecules.", "The gap in r²SCAN is typically 20 to 30% too narrow, by our tests."], "structure": {"cell": {"a": 5.765, "c": 13.951}, "sites": [["Ca", "6c", 0, 0, 0.2703], ["Y", "3a", 0, 0, 0], ["Sb", "3b", 0, 0, 0.5], ["O", "18f", 0.0331, 0.416, 0.2506]], "relaxed_in": "r²SCAN", "before_relaxation": {"source": "a calculated one, made by putting other elements into a structure from the Materials Project or the Crystallography Open Database and relaxing it with the learned potential PET-OMat", "space_group": "R-3", "cell": {"a": 5.802, "c": 14.132}, "sites": [["Ca", "6c", 0, 0, 0.2715], ["Y", "3a", 0, 0, 0], ["Sb", "3b", 0, 0, 0.5], ["O", "18f", 0.0316, 0.4147, 0.251]]}}, "values": {"formation_energy_eV_per_atom": -2.919, "energy_above_hull_meV_per_atom": 26, "cohesive_energy_eV_per_atom": 5.71, "band_gap_eV": 4.79, "gap_is_direct": false, "least_direct_gap_eV": 5.14, "density_g_per_cm3": 4.8, "volume_Å3_per_atom": 13.39, "magnetic_order": "none", "formation_energy_with_spin_orbit_eV_per_atom": -2.915, "band_gap_with_spin_orbit_eV": 4.79, "least_direct_gap_with_spin_orbit_eV": 5.14, "dimensions_of_bonding": 3, "is_polar": false, "nearest_neighbours_Å": {"Sb–O": 1.99, "Y–O": 2.24, "Ca–O": 2.33}, "neighbours": {"Ca": "9 O (3 at 2.33, 3 at 2.59 and 3 at 3.25 Å) and 1 Sb at 3.21 Å [3 more O at 3.48 Å]", "Y": "6 O at 2.24 Å [YO₆ octahedron, angles 84 to 96°]", "Sb": "6 O at 1.99 Å [SbO₆ octahedron]", "O": "1 Sb at 1.99 Å, 1 Y at 2.24 Å and 3 Ca (1 at 2.33, 1 at 2.59 and 1 at 3.25 Å)"}, "shortest_distances_of_other_pairs_Å": {"Ca–Y": 3.44, "Ca–Ca": 3.77}, "lowest_mixture_of_other_formulas": [{"formula": "Ca2Sb2O7", "space_group": "Imma", "share_of_atoms": 0.367, "formation_energy_eV_per_atom": -2.36, "structure_is_from": "the Materials Project"}, {"formula": "Y3SbO7", "space_group": "Cmcm", "share_of_atoms": 0.367, "formation_energy_eV_per_atom": -3.247, "structure_is_from": "the Materials Project"}, {"formula": "CaO", "space_group": "Fm-3m", "share_of_atoms": 0.267, "formation_energy_eV_per_atom": -3.219, "structure_is_from": "the Materials Project"}], "energy_above_that_mixture_meV_per_atom": -5}, "notes_on_the_results": {"notes": ["The crystal lies 26 meV per atom above another structure of this formula, one from our own calculations in space group P2_1/c. That structure has a formation energy of −2.945 eV per atom and 13.1 Å³ per atom, and is listed with 20 atoms in its primitive cell. On its own mesh of k-points, that structure's gap is 4.7 eV in r²SCAN.", "No moments survive from a start with parallel spins.", "The band gap is indirect, from the zone-boundary point k = (0.5, 0, 0.5) to Γ. The least direct gap lies at Γ. Here k is in the reciprocal axes of the conventional cell."]}, "run_times": {"relaxation_and_ground_state": ["r²SCAN single point, 3 runs (10 atoms): from 4 s (50 k-points) to 14 s (4×4×4 k-mesh, spin-polarised) on 4 vCPUs, summing to 31 s.", "r²SCAN relaxation (10 atoms, 4×4×4 k-mesh, 5 steps): 5 s on 4 vCPUs (Intel Xeon 6975P-C).", "r²SCAN single point with band energies, 2 runs (10 atoms, 4×4×4 k-mesh): 6 s (bands at 81 k-points) and 7 s (bands at 40 k-points) on 4 vCPUs (AMD EPYC).", "r²SCAN+SOC single point with band energies (10 atoms, 50 k-points, bands at 9 k-points): 7 s on 4 vCPUs (AMD EPYC 9R45).", "Together these used 3.7 vCPU-minutes."]}}